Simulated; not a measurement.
{"fragment": "COOH", "formula": "CHO2", "covered_by": "CH3*, 6 in the cell, or 5.9 a nm²", "face": "Ru(0001)", "about": "Part of a network of reactions for the thermal atomic layer deposition of Ru on itself. The slab was cut from the crystal at rev-vdW-DF2's lattice (a = 2.711, c = 4.276 Å), and is 6.4 Å thick, with its lowest 50% of atoms held. In rev-vdW-DF2's tests of this slab with Cl, CO and an adatom, a finer k-mesh than the energies' moved an energy of adsorption by up to 0.01 eV (0.5%), a wider cell (where the site was the same) by 0.01 eV (0.6%), and more held layers by 0.07 eV (3.3%), where the percentages are of those energies' mean size.", "method": "Plane-wave PAW DFT in our DFT code. rev-vdW-DF2 made the structures and vibrations, from starts that learned potentials proposed, and r²SCAN+rVV10, optB88-vdW and RPBE are single points on those structures. optB88-vdW is close kin to rev-vdW-DF2, so their agreement shows little. RPBE has no dispersion, so it binds large fragments too weakly, to the slab and to each other. A star marks what is adsorbed. Energies are electronic, with no zero-point energy unless they say so. PET-MAD ran with D3 dispersion. The slab is Ru64, with its lowest 32 atoms held, in a cell of 1.02 nm² by 22.5 Å, with a dipole correction. Its k-mesh is 2×2 shifted for structures and 3×3 shifted for energies, which are extrapolated from a Gaussian smearing of 0.2 eV. Each energy had a search for lower electronic states. rev-vdW-DF2's also tested for a magnet, and the other methods have spin only where it found one. In a bond or a structure the slab's atoms are marked (s) and the layer's (l), and z is from the slab's highest atom under the layer alone. Atoms count as bonded within 1.22 times the sum of their covalent radii plus 0.1 Å, and hollows of different stacking aren't told apart. Wavenumbers are with the slab held still, so by the reduced mass the stretch of a bond to one of its atoms is too low, by up to about half where that atom is much the lighter. The layer is held still too, so the stretch of a heavy atom's bond to one of its light atoms can be several times too low. The layer's copies are spectators, and whatever the equation names is added to them. Every structure has that same count, which stay whole on the slab but are arranged anew, and its energy is taken against the layer alone, as its own search arranged it, which needn't be the lowest way. What is added can squeeze the spectators into the rest of a small cell, which can cost more than on a wide face at this coverage. Only a metal atom that is added, bare or in a complex, may bond to spectators, and not if one of its ligands is their like. Any other bond to one counts as another species, and so as another step. Whether such a layer would form, or last at a process's temperature, isn't tested here.", "the_layer_alone_in_rev-vdW-DF2": {"copies_by_their_bonds": {"C to 3 Ru": 4, "C to 2 Ru": 2}}, "known_errors": ["Against 9 binding energies of H, O and small molecules on Ru, Rh and Ir, derived from measurements, the mean absolute error was 0.33 eV (29% of the mean size) in rev-vdW-DF2, 0.49 (43%) in r²SCAN+rVV10, 0.33 (29%) in optB88-vdW and 0.29 (25%) in RPBE. In rev-vdW-DF2, all of them were too strong. RPBE's error is mostly that of NH₃ and two alkanes, which it binds too weakly or not at all. In rev-vdW-DF2, 7 differences between them of over 0.2 eV (0.61 on average) were 25% off, and 100% had the right sign. So rev-vdW-DF2 missed our pass mark (0.2 eV and 25%, with differences under 50% off and 85% right in sign). Trends between faces are barely tested. No measured case had a halogen, a precursor or a large ligand, or was on Mo or a compound.", "That check is of clean faces. Among spectators only two values were checked, water's binding among O on Ru and CO's barrier to burning among O on Rh (with 0.44 of a layer, against the measured 0.5), and the mean absolute error was 0.18 eV (20% of the mean size) in rev-vdW-DF2, 0.33 (37%) in r²SCAN+rVV10, 0.18 (21%) in optB88-vdW and 0.27 (30%) in RPBE. These are too few for a pass.", "A lower arrangement may exist. A fragment that is no step's reactant has seldom had such a start.", "Of 161 random states and tops on covered faces, a search twice as long from another seed found one lower by over 0.1 eV for 29 (18%), by 1.12 eV at most, and only a higher one for 25. It found one for 1 of the 2 that had none.", "In 14 random cases with no spin in the narrower cells, VASP's r²SCAN+rVV10 gave the saddles' heights over their two ends within 0.008 eV of this program's on average (1.0% of their mean size), and 0.04 eV at worst."], "search": "The learned potential PET-MAD relaxed 72 starts, and then 32 changes to the lowest. Some were set aside, as a spectator broke up (7 starts); a spectator rose out of contact with the slab (4 starts). Another learned potential relaxed the lowest again. DFT relaxed 3 of the proposed structures.", "reaction": "2 H2O(g) + CH4(g) → COOH* + 3.5 H2(g)", "its_energy_eV": {"covered": {"rev-vdW-DF2": 0.99, "r²SCAN+rVV10": 1.15, "optB88-vdW": 0.79, "RPBE": 1.9, "range": "1.11 eV, 92% of their mean size (0.36 eV without RPBE)", "signs": "agree"}, "clean": {"rev-vdW-DF2": 1.01, "r²SCAN+rVV10": 1.11, "optB88-vdW": 0.96, "RPBE": 1.88}}, "rise_from_the_clean_face_eV": {"rev-vdW-DF2": -0.03, "r²SCAN+rVV10": 0.05, "optB88-vdW": -0.17, "RPBE": 0.03, "range": "0.22 eV, of values near zero (0.22 eV without RPBE)", "signs": "differ"}, "in_rev-vdW-DF2": {"bonded": "O to 1 Ru; C to 1 Ru", "bonded_on_the_clean_face": "O to 1 Ru; C to 1 Ru", "bonds_to_the_slab_Å": {"O1–Ru(s)": [2.19], "C2–Ru(s)": [2.02]}, "own_bonds_Å": {"O1–C2": 1.26, "C2–O3": 1.36, "O3–H4": 0.98}, "bader_charge_e": -0.47, "bader_charges_e": {"O1": -1.11, "C2": 1.16, "O3": -1.07, "H4": 0.55}, "work_function_eV": {"the_layer_alone": 3.84, "with_it": 4.41}, "wavenumbers_cm-1": "72 146 167 246 345 488 599 685 1079 1193 1435 3540", "to_the_nearest_spectators_Å": ["O1–H(l) 2.26", "H4–H(l) 2.41", "O1–H(l) 2.44"], "structure_Å": "O1 0.00 0.00 2.07; C2 -1.25 0.06 1.87; O3 -1.99 0.14 3.01; H4 -2.92 0.17 2.70; Ru(s) 0.65 -0.04 -0.02; Ru(s) -2.01 -0.01 0.00; H(l) 1.45 1.67 2.55; H(l) -5.22 -0.27 2.12; H(l) 1.88 -1.47 2.54"}, "run_times": ["a search for a fragment's layers with the learned potential PET-MAD (120 atoms): 2,572 s on 16 vCPUs (AMD EPYC).", "anneals by molecular dynamics, and relaxations with a learned potential, and not DFT (88 atoms): 100 s on one shared H100.", "relaxations with a learned potential, and not DFT, 2 runs (88 to 92 atoms): 2 s each on one shared H100.", "rev-vdW-DF2 relaxation of a slab in our DFT code, 7 runs (88 to 92 atoms): 51 to 358 s each on 16 vCPUs (AMD EPYC, Intel Xeon).", "rev-vdW-DF2 single point on a slab in our DFT code, with a search for lower electronic states, 3 runs (88 to 92 atoms): 33 to 372 s each on 16 vCPUs (AMD EPYC).", "a search for a fragment's poses with the learned potential PET-MAD (68 atoms): 152 s on 16 vCPUs (AMD EPYC).", "a search for a fragment's poses among spectators with the learned potential PET-MAD (92 atoms): 569 s on 16 vCPUs (AMD EPYC).", "r²SCAN+rVV10 single point on a slab in our DFT code, with a search for lower electronic states, 2 runs (88 to 92 atoms): 124 to 175 s each on 16 vCPUs (AMD EPYC).", "optB88-vdW single point on a slab in our DFT code, with a search for lower electronic states, 2 runs (88 to 92 atoms): 43 to 51 s each on 16 vCPUs (AMD EPYC).", "RPBE single point on a slab in our DFT code, with a search for lower electronic states, 2 runs (88 to 92 atoms): 45 to 53 s each on 16 vCPUs (AMD EPYC).", "rev-vdW-DF2 force constants of an adsorbate by finite differences in our DFT code (92 atoms): 332 s on 16 vCPUs (AMD EPYC)."]}